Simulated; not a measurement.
{"formula": "La2NiMnO6", "space_group": "R-3", "property": "band gap", "method": {"name": "HSE06, without phonons or spin–orbit coupling", "program": "dft", "known_error": "In our tests on 44 magnetic insulators of 3d metals, HSE06 missed the measured gap, mostly an edge of absorption, by 0.7 eV on average, and was usually too wide."}, "notes": ["The least direct gap is taken within one spin.", "Excitations within a partly filled d shell can absorb light far below this gap.", "Coordinates of k are in the reciprocal axes of the conventional cell.", "The remaining notes are on the crystal's structure and ground state.", "r²SCAN+U can choose the wrong magnetic order, or give one to a crystal that really has none."], "structure": {"cell": {"a": 5.521, "c": 13.228}, "sites": [["La", "6c", 0, 0, 0.2501], ["Ni", "3a", 0, 0, 0], ["Mn", "3b", 0, 0, 0.5], ["O", "18f", 0.0127, 0.4462, 0.2483]], "relaxed_in": "r²SCAN+U (U = 2.4 eV on Ni and 1.7 eV on Mn)", "starting_structure": "a calculated one from the Open Quantum Materials Database"}, "values": {"band_gap_eV": 2.71, "gap_type": "indirect", "valence_top_at": "zone-boundary point k = (0.5, 0, 0.5)", "conduction_bottom_at": "zone-boundary point k = (0, 0.5, 1)", "least_direct_gap_eV": 3.35, "least_direct_gap_at": "zone-boundary point k = (0.5, 0, 0.5)", "sizes_of_the_largest_moments_within_atomic_spheres_μB": {"Mn": 2.72, "Ni": 1.67}}, "measured": ["Measured on La2MnNiO6 (P21/c): band gap 1.4 eV.", "Measured on La2NiMnO6 (monoclinic B-site ordered double perovskite, P21/c): band gap 1.42 eV (ceramic, UV-visible absorption).", "Measured on La2NiMnO6 (double perovskite): ordered moment 3 μB (ceramic, for Mn, neutron diffraction).", "Measured on La2NiMnO6 (double perovskite): ordered moment 1.9 μB (ceramic, for Ni, neutron diffraction)."], "ground_state": {"method": "r²SCAN+U", "program": "dft", "energy_above_hull_meV_per_atom": 0, "band_gap_eV": 1.83, "magnetic_order": "ferromagnetic"}, "notes_on_the_results": {"notes": ["Both edges belong to the majority spin."]}, "run_times": {"this_property": ["HSE06 single point with band energies (10 atoms, 4×4×4 k-mesh, bands at 2 k-points, spin-polarised): 59 s on 16 vCPUs (Intel Xeon)."]}}